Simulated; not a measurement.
{"formula": "Bi3CuO6", "space_group": "Cmc2_1", "property": "magnetic ground state among collinear orders", "method": {"name": "r²SCAN", "program": "dft", "known_error": "On oxides and halides that come out as metals without a U in our tests, it told rightly whether a magnet has a net moment or is an antiferromagnet in 25 of 44, and gave moments to 32 of 38 that have no magnetic order. Its competing phases and elements may have used one too. Put on one zero, their energies agreed within 0.13 meV per atom in nine of ten, but about one magnetic run in fifty ended in another state."}, "notes": ["The moments are spins alone, and a site's is that within a sphere whose radius is about 0.4 of its atom's shortest bond.", "The values with spin–orbit coupling rest on a further run, with no atom moved and the spins started along c. All the others leave it out.", "The polarisation is averaged over about 0.1 eV.", "r²SCAN binds monovalent Cu in oxides too weakly against divalent Cu and the metal, by about 0.1 eV for each Cu atom in our test against measurement. So it makes Cu₂O unstable against CuO and Cu, though the real one is stable.", "Without a U, r²SCAN can turn an insulating oxide or halide with moments into a metal.", "r²SCAN can give a metal moments that are too large, or that the real one lacks, and can choose the wrong order."], "caution": "Some of these results are doubtful; see the notes after them.", "structure": {"cell": {"a": 9.641, "b": 11.203, "c": 5.381}, "sites": [["Bi", "4a", 0, 0.1018, 0], ["Bi", "8b", 0.203, 0.3717, -0.0044], ["Cu", "4a", 0, 0.3766, 0.496], ["O", "4a", 0, 0.2826, 0.21], ["O", "4a", 0, 0.4714, 0.7921], ["O", "8b", 0.1406, 0.0251, 0.2677], ["O", "8b", 0.1639, 0.277, 0.6498]], "relaxed_in": "r²SCAN", "starting_structure": "a calculated one from the Alexandria database"}, "values": {"magnetic_order": "ferromagnetic", "kind_of_order_is_decided_in_this_method": false, "net_moment_μB_per_formula_unit": 0.21, "magnetisation_T": 0.016, "site_moments_μB": {"Cu": 0.13}, "spin_polarisation_at_fermi_level_percent": 19, "with_spin_orbit": {"sizes_of_spin_moments_μB": {"Cu": 0.16}, "net_spin_moment_μB_per_formula_unit": 0.27}, "without_it_on_the_same_k_points": {"sizes_of_spin_moments_μB": {"Cu": 0.16}, "net_spin_moment_μB_per_formula_unit": 0.28}, "list_of_orders": [{"order": "parallel spins", "energy_meV_per_magnetic_atom": 0}, {"order": "no moments", "energy_meV_per_magnetic_atom": 3.0}]}, "ground_state": {"method": "r²SCAN", "program": "dft", "energy_above_hull_meV_per_atom": 123}, "notes_on_the_results": {"notes": ["By their coarse meshes of k-points, the list's energies can be several meV off.", "The magnetic order is undecided, since the lowest states are too close to rank with confidence. The values are for one of them. The pairs that O bridges at over 140° are Cu–O–Cu at 3.86 Å (157°).", "No state is clearly lower than this one, of those found from seven collinear starts. The list's distances and energies, per Cu, are from rougher runs with fewer k-points, on the structure relaxed from parallel spins. With the full k-points, and relaxed only where that promised a gain, the best other state lies 3.4 meV per Cu higher. One rougher run, whose opposed spins are slight within the atomic spheres, ended 0.3 meV per Cu below parallel spins, and isn't counted among the other states."]}}